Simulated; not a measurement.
{"formula": "C12H6Li2O4", "space_group": "P2_1/c", "property": "Seebeck coefficient against doping and temperature", "of": {"carriers": "holes"}, "method": {"name": "Boltzmann equation at a constant relaxation time, on HSE06's bands with spin–orbit coupling, as our own script fitted them to its levels and r²SCAN's", "program": "The DFT code and BoltzTraP2 26.3.1", "known_error": "In our only tests with gaps over 1 eV in r²SCAN, on three oxides and TiCoSb, whose gaps reach 2.2 eV, it fell short of all 14 measured coefficients, typically by a third. Our checks add no k-points between the lines that a note describes, so a value can occasionally be off by several times what they show, above all where many bands cross near an edge, as in a supercell."}, "notes": ["Each mass is that of one parabolic band with as many holes and the same conductivity or Seebeck coefficient.", "While one sign of carrier conducts, the coefficient depends on how the relaxation time changes with energy, and not on its length. The second set of values has scattering in proportion to the density of states, which in doped crystals missed measurements by more, nearly always falling short, and sometimes had the wrong sign.", "The highest power factor is sought among the dopings of 10¹⁷ to 10²¹ per cm³ that give the coefficient the carriers' own sign, and leave the Fermi level within 0.5 eV of the gap.", "Doping only moves the Fermi level in the static crystal's bands, which is crude at 10²¹ per cm³. Phonon drag and polarons are left out, and whether the crystal can be so doped or so heated isn't calculated.", "The remaining notes are on the crystal's structure and ground state.", "The gap in r²SCAN+rVV10 is typically 20 to 30% too narrow, by our tests."], "caution": "Some of these results are doubtful; see the notes after them.", "structure": {"cell": {"a": 10.192, "b": 5.347, "c": 8.355, "beta": 100.76}, "sites": [["Li", "4e", 0.014, 0.1144, 0.147], ["H", "4e", 0.2732, 0.1774, 0.208], ["H", "4e", 0.2979, 0.6449, 0.4416], ["H", "4e", 0.497, 0.0545, 0.1673], ["C", "4e", 0.1401, 0.611, 0.1127], ["C", "4e", 0.2713, 0.5258, 0.0759], ["C", "4e", 0.3281, 0.2032, 0.6391], ["C", "4e", 0.3415, 0.6792, 0.9892], ["C", "4e", 0.4533, 0.2288, 0.1177], ["C", "4e", 0.4711, 0.6146, 0.9668], ["O", "4e", 0.0776, 0.0351, 0.6913], ["O", "4e", 0.1005, 0.6716, 0.5683]], "relaxed_in": "r²SCAN+rVV10", "starting_structure": "a measured one from the Crystallography Open Database"}, "values": {"net_doping_per_cm3": [1e+18, 1e+19, 1e+20, 1e+21], "seebeck_coefficient_microvolt_per_K": {"300 K": [706, 508, 309, 112], "600 K": [749, 551, 352, 149], "900 K": [766, 567, 368, 163]}, "seebeck_coefficient_with_scattering_by_density_of_states_microvolt_per_K": {"300 K": [708, 510, 312, 128], "600 K": [766, 568, 369, 169], "900 K": [781, 583, 384, 178]}, "seebeck_coefficient_by_axis_microvolt_per_K": {"best conducting": {"300 K": [714, 516, 318, 121], "600 K": [757, 558, 359, 155], "900 K": [771, 573, 374, 168]}, "second": {"300 K": [674, 476, 276, 64], "600 K": [706, 507, 308, 98], "900 K": [723, 525, 326, 118]}, "third": {"300 K": [null, null, null, null], "600 K": [null, null, null, null], "900 K": [null, null, null, null]}}, "conductivity_over_relaxation_time_1e18_per_ohm_m_s": {"300 K": [0.0089, 0.089, 0.89, 8.0], "600 K": [0.0076, 0.076, 0.75, 7.0], "900 K": [0.0066, 0.066, 0.66, 6.1]}, "conductivity_over_relaxation_time_by_axis_1e18_per_ohm_m_s": {"best conducting": {"300 K": [0.021, 0.21, 2.1, 20], "600 K": [0.019, 0.19, 1.9, 18], "900 K": [0.017, 0.17, 1.7, 16]}, "second": {"300 K": [0.0055, 0.054, 0.53, 3.8], "600 K": [0.0034, 0.034, 0.33, 2.5], "900 K": [0.0024, 0.024, 0.23, 1.9]}, "third": {"300 K": [null, null, null, null], "600 K": [null, null, null, null], "900 K": [null, null, null, null]}}, "fermi_level_below_the_valence_band_top_eV": {"300 K": [-0.16, -0.1, -0.04, 0.04], "600 K": [-0.36, -0.24, -0.12, 0.02], "900 K": [-0.57, -0.39, -0.21, -0.01]}, "conductivity_mass_in_electron_masses": {"300 K": [3.2, 3.2, 3.2, 3.5], "600 K": [3.7, 3.7, 3.7, 4.0], "900 K": [4.3, 4.3, 4.3, 4.6]}, "seebeck_mass_in_electron_masses": {"300 K": [5.2, 5.2, 5.1, 4.1], "600 K": [3.6, 3.6, 3.6, 3.0], "900 K": [2.7, 2.7, 2.7, 2.3]}, "highest_power_factor_over_relaxation_time_1e10_W_per_m_K2_s": {"300 K": 12, "600 K": 16, "900 K": 17}, "doping_at_that_power_factor_per_cm3": {"300 K": 4e+20, "600 K": 6e+20, "900 K": 7e+20}, "seebeck_coefficient_at_that_power_factor_microvolt_per_K": {"300 K": 180, "600 K": 190, "900 K": 195}, "gap_of_these_bands_eV": 3.27}, "ground_state": {"method": "r²SCAN+rVV10", "program": "dft", "energy_above_hull_meV_per_atom": 140, "magnetic_order": "none"}, "notes_on_the_results": {"notes": ["The bands are r²SCAN's, corrected by a fit to HSE06's own levels at 36 k-points. Near the edges the fit misses a point that is left out of it by about 5 meV, on average.", "The bands have a gap of 3.27 eV, against a gap of 2.65 eV in r²SCAN with spin–orbit coupling.", "Within 0.3 eV of their top, the valence bands have maxima at the zone-boundary point k = (0.5, 0.5, −0.5) (one valley, shared by 2 bands). Here k is in the reciprocal axes of the conventional cell. Valleys with a barrier of under 15 meV between them count as one. Where two bands cross, the interpolation can make the crossing look like a valley.", "The sums count the calculated bands' states within 1.2 eV of the band edges, with BoltzTraP2's limit on the Fermi function's argument (fd._FD_XMAX) set to 60. For the second set, our script finds the mean squared velocity at each energy in bins of 0.005 meV, on up to eight randomly shifted k-meshes.", "BoltzTraP2 interpolated the bands from 399 k-points that symmetry leaves distinct, and misses further points near the edges by about 2 meV. The crystal's lattice planes lie up to 10.0 Å apart, so each k-point near a band edge was put on a line of 12 across the zone, at right angles to those planes. As a check, the sums were repeated with lines of half as many, and with a Fourier series that is smoother from one line to the next, each time with other random shifts. That changes the given tables of Seebeck coefficients and conductivities by 5% or less, with a coefficient's size taken as at least 86 μV/K and at most 500. Any that it changes by over 5%, or doesn't give, is null, as is an axis's coefficient wherever its conductivity is. So is any mass or power factor that rests on one, or itself changes by over 10%, or whose best doping isn't settled. The values along an axis are null wherever it conducts under 2% as well as the best, since the fit's errors of a few meV can exceed the bands' own dispersion along it.", "The values without an axis are for grains of all orientations side by side. In so low a symmetry the axes are the conductivity's principal ones, which are found anew at each doping and temperature. It can conduct under 5% as well along the third as it does at best, so the coefficient there is of little use.", "The remaining notes are on the crystal's structure and ground state.", "Its volume ends 5% smaller than in the measured structure from which it began."]}, "run_times": {"this_property": ["r²SCAN single point, 2 runs (48 atoms): 7 s (24 k-points) and 11 s (96 k-points) on 16 vCPUs (AMD EPYC).", "r²SCAN single point with band energies, 3 runs (48 atoms, 24 k-points): from 14 s (bands at 48 k-points) to 15 s (bands at 74 k-points) on 16 vCPUs (AMD EPYC), summing to 43 s.", "r²SCAN+SOC single point with band energies, 6 runs (48 atoms, 24 k-points): from 22 s (bands at 6 k-points) to 2.6 min (bands at 59 k-points) on 16 vCPUs (Intel Xeon), summing to 6.0 min.", "Gaussian-process model of a hybrid's correction to the bands, 3 runs: 1 s each on 4 vCPUs (Intel Xeon), summing to 3 s.", "HSE06+SOC single point with band energies, 3 runs (48 atoms, 12 k-points, light settings): from 2.3 min to 3.5 min (both of those: bands at 9 k-points) on 32 vCPUs (Intel Xeon), summing to 8.9 min.", "r²SCAN+SOC single point with band energies, 3 runs (48 atoms, 24 k-points, bands at 84 k-points): 50 to 91 s each on 16 vCPUs (Intel Xeon), summing to 3.7 min.", "BoltzTraP2, band interpolation and Boltzmann transport, 3 runs (48 atoms, 8 bands): from 10 s (399 irreducible k-points) to 13 s (243 irreducible k-points) on 4 vCPUs (Intel Xeon), summing to 36 s.", "BoltzTraP2, band interpolation and search for valleys (48 atoms, 8 bands, 153 irreducible k-points): 4 s on 4 vCPUs (Intel Xeon).", "Together these used 7.7 vCPU-hours."]}}